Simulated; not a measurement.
{"formula": "LaAl11", "space_group": "I4_1/amd", "property": "plasma frequency and Fermi velocity", "method": {"name": "r²SCAN", "program": "The DFT code and BoltzTraP2 26.3.1", "known_error": "In our tests on 28 metals, its plasma frequencies missed the measured ones by 13% in the median and were mostly too high, most of all in the magnets Fe and FeSn, at 1.7 and 2.6 times the measured."}, "notes": ["BoltzTraP2 interpolated the bands from 6736 irreducible k-points. The sums over the Fermi surface are at 300 K, without spin–orbit coupling. The plasma frequency is Drude's, unscreened. All electrons are taken to have one mean free path λ, which isn't calculated. Correlations that make electrons heavier are left out."], "structure": {"origin_choice": 2, "cell": {"a": 10.958, "c": 7.231}, "sites": [["La", "4a", 0, 0.75, 0.125], ["Al", "4b", 0, 0.25, 0.375], ["Al", "8d", 0, 0, 0.5], ["Al", "32i", 0.1228, 0.0432, 0.181]], "relaxed_in": "r²SCAN", "starting_structure": "a calculated one from the Alexandria database"}, "values": {"plasma_frequency_eV": 5.25, "rms_fermi_velocity_1e5_m_per_s": 6.54, "resistivity_times_mean_free_path_1e-16_ohm_m2": 13.0, "lowest_plasma_frequency_eV": 4.95, "highest_plasma_frequency_eV": 5.79, "resistivity_times_mean_free_path_along_best_axis_1e-16_ohm_m2": 10.9, "resistivity_times_mean_free_path_along_worst_axis_1e-16_ohm_m2": 14.4}, "ground_state": {"method": "r²SCAN", "program": "dft", "energy_above_hull_meV_per_atom": 36, "magnetic_order": "none"}, "notes_on_the_results": {"notes": ["The plasma frequency is 4.95 eV in the ab plane and 5.79 along c, with a root mean square of 5.25. On their own k-mesh, these sums have 0.45 states per eV and atom at the Fermi level.", "The resistivity times λ is 14.4 × 10⁻¹⁶ Ω m² in the ab plane and 10.9 along c, with a harmonic mean of 13.0."]}, "run_times": {"this_property": ["r²SCAN single point with band energies, 18 runs (24 atoms, 108 k-points): from 10 s (bands at 29 k-points) to 63 s (bands at 1,347 k-points) on 16 vCPUs (AMD EPYC), summing to 10 min.", "BoltzTraP2, band interpolation and Boltzmann transport, 6 runs (24 atoms): from 5 s (10 bands, 29 irreducible k-points) to 56 s (12 bands, 2,376 irreducible k-points) on 4 vCPUs (AMD EPYC), summing to 1.7 min.", "BoltzTraP2, band interpolation and Boltzmann transport (24 atoms, 12 bands, 6,736 irreducible k-points): 3.2 min on 32 vCPUs (Intel Xeon).", "Together these used 4.5 vCPU-hours."]}}